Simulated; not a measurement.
{"formula": "Ba2YGeS5", "space_group": "Cmc2_1", "property": "plasma frequency and Fermi velocity", "method": {"name": "r²SCAN+rVV10", "program": "The DFT code and BoltzTraP2 26.3.1", "known_error": "In our tests on 28 metals, its plasma frequencies missed the measured ones by 13% in the median and were mostly too high, most of all in the magnets Fe and FeSn, at 1.7 and 2.6 times the measured."}, "notes": ["BoltzTraP2 interpolated the bands from 220 irreducible k-points. The sums over the Fermi surface are at 300 K, without spin–orbit coupling. The plasma frequency is Drude's, unscreened. All electrons are taken to have one mean free path λ, which isn't calculated. Correlations that make electrons heavier are left out."], "caution": "Some of these results are doubtful; see the notes after them.", "values": {"plasma_frequency_eV": 2.35, "rms_fermi_velocity_1e5_m_per_s": 12.1, "resistivity_times_mean_free_path_1e-16_ohm_m2": 107, "lowest_plasma_frequency_eV": 0.1, "highest_plasma_frequency_eV": 4.07, "resistivity_times_mean_free_path_along_best_axis_1e-16_ohm_m2": 35.7, "resistivity_times_mean_free_path_along_worst_axis_1e-16_ohm_m2": null}, "structure": {"cell": {"a": 4.294, "b": 17.641, "c": 12.523}, "sites": [["Ba", "4a", 0, 0.1187, 0], ["Ba", "4a", 0, 0.1277, 0.3574], ["Y", "4a", 0, 0.2023, 0.6596], ["Ge", "4a", 0, 0.4472, 0.2509], ["S", "4a", 0, 0.04, 0.6753], ["S", "4a", 0, 0.2997, 0.0229], ["S", "4a", 0, 0.319, 0.309], ["S", "4a", 0, 0.3495, 0.6774], ["S", "4a", 0, 0.4983, 0.9129]], "relaxed_in": "r²SCAN+rVV10", "starting_structure": "a calculated one from the Alexandria database"}, "ground_state": {"method": "r²SCAN+rVV10", "program": "dft", "energy_above_hull_meV_per_atom": 71, "magnetic_order": "none"}, "notes_on_the_results": {"notes": ["The plasma frequency is 4.07 eV along a, 0.18 along c and 0.10 along b, with a root mean square of 2.35. On their own k-mesh, these sums have 0.038 states per eV and atom at the Fermi level.", "The resistivity times λ is 35.7 × 10⁻¹⁶ Ω m² along a, 18000 along c and 61000 along b, with a harmonic mean of 107. A product of over 999 isn't given as a value, since it is only rough, and the k-mesh's noise can make it far too low.", "A plasma frequency under 0.2 eV may be mostly the k-mesh's noise.", "Its free electrons move almost only along one direction. Such a metal often opens a gap by a Peierls distortion, which needs a larger cell or less symmetry than the relaxation allows."]}, "run_times": {"this_property": ["r²SCAN+rVV10 single point with band energies, 5 runs (18 atoms, 120 k-points): from 28 s (bands at 48 k-points) to 1.8 min (bands at 320 k-points) on 16 vCPUs (AMD EPYC), summing to 5.0 min.", "BoltzTraP2, band interpolation and Boltzmann transport, 3 runs (18 atoms, 2 bands): from 3 s (48 irreducible k-points) to 4 s (220 irreducible k-points) on 4 vCPUs (AMD EPYC), summing to 10 s.", "Together these used 81 vCPU-minutes."]}}